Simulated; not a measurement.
{"material": "amorphous Ga₆₁Sn₂₉Ge₁₀ oxide", "family": "amorphous oxide semiconductors", "design": {"base": "Ga", "second": "Sn", "second_percent": 29, "third": "Ge", "third_percent": 10, "fourth": null, "fourth_percent": 0}, "nominal_atomic_percent": {"Ga": 22.63, "Ge": 3.71, "O": 62.89, "Sn": 10.76}, "method": "The learned potential PET-MAD-S 1.6 cooled 6 melts of about 99 atoms (starting temperature 3100 to 3800 K) at 67 to 83 K/ps, with its pressure corrected to DFT's, to 45% of their starting temperature, and then to 300 K in a few ps. r²SCAN+rVV10 then relaxed each glass's atoms and volume at 0 K. Springs kept the hot anions from pairing. So fast a quench leaves more disorder than a real glass has, and the composition may really crystallise or unmix. VASP then calculated the cells in r²SCAN+rVV10 at one k-point, without spin. A cell counts as relaxed if no force is over 0.15 eV/Å. A learned potential proposes how the ions follow a strain or a field, and directions in which it slides are pinned. That can leave one cell's modulus a fifth too high. The moduli are Voigt's averages, an upper bound. Neighbours are counted within 1.32 times the cation's usual distance to its three nearest anions, and their means are over the cations. The mean bond length averages each kind of bond's median. The formation energy is from the elements' crystals and molecules, whose runs had their own cutoff and k-meshes, with no correction. The electrons' responses are plain r²SCAN's. The spectrum is of independent electrons on a finer mesh, with the empty bands raised by HSE06's shift. Tauc's line is fitted where α is 30,000 to 200,000 per cm, and no gap is given where it ends well below the cells' lowest transitions. The index is at 633 nm, from ε∞ in a finite field, with that spectrum's dispersion.", "check_against_measurements": {"summary": "Against measurements on dense films and bulk glasses of oxides and oxynitrides, this method's mean error, and its root-mean-square error in a change, were: density 1% low and 5% (45 cases); Young's modulus 18% low and 21% (29 cases); index 1% high and 3% (34 cases); dielectric constant κ 3% low and 37% (76 cases); Tauc gap 13% low and 23% (31 cases, and 1 with no value). Over amorphous materials of all sorts, they were 1% high and 2% for 50 bond lengths, and 1% high and 13% for 53 coordination numbers. No formation energy or thermal conductivity was compared.", "properties": {"density": {"bar": "met", "least_change_taken_as_resolved": "12%"}, "Young's modulus": {"bar": "missed, with an error in a change of 21% (23% among films), against a bar of 11% and 64% for predicting no change", "least_change_taken_as_resolved": "26%"}, "refractive index": {"bar": "missed, with an error in a change of 4.1% among films, against a bar of 3.5% and 19% for predicting no change", "least_change_taken_as_resolved": "7%"}, "dielectric constant κ": {"bar": "missed, with an error in a change of 37% (45% among films), against a bar of 15% and 90% for predicting no change", "least_change_taken_as_resolved": "57%"}, "mean bond length": {"bar": "missed, with an error in a change of 2.7% among films, against a bar of 2% and 22% for predicting no change", "least_change_taken_as_resolved": "4%"}, "mean coordination number": {"bar": "missed, with an error in a change of 13% (15% among films), against a bar of 10% and 69% for predicting no change", "least_change_taken_as_resolved": "17%"}}}, "density_g_per_cm3": {"mean": 5.653, "standard_error": 0.027, "cells": 6}, "youngs_modulus_gpa": {"mean": 113.504, "standard_error": 2.802, "cells": 6}, "refractive_index": {"mean": 1.946, "standard_error": 0.004, "cells": 4}, "static_dielectric_constant": {"mean": 12.176, "standard_error": 0.29, "cells": 4}, "mean_coordination": {"mean": 5.005, "standard_error": 0.055, "cells": 6}, "mean_bond_length_angstrom": {"mean": 1.946, "standard_error": 0.005, "cells": 6}, "formation_energy_ev_per_atom": {"mean": -1.881, "standard_error": 0.005, "cells": 6}, "reuss_lower_bound_on_youngs_modulus_gpa": 103.615, "neighbours": {"Ga": {"O": {"number": 4.716, "median_distance_angstrom": 1.904}}, "Ge": {"O": {"number": 4.364, "median_distance_angstrom": 1.784}}, "O": {"Ga": {"number": 1.694, "median_distance_angstrom": 1.904}, "Ge": {"number": 0.257, "median_distance_angstrom": 1.784}, "Sn": {"number": 1.0, "median_distance_angstrom": 2.057}}, "Sn": {"O": {"number": 5.828, "median_distance_angstrom": 2.057}}}, "notes_on_the_results": {"remarks": ["HSE06's highest filled and lowest empty levels at Γ, which may be a defect's, lie 2.56, 2.88, 3.09, 2.97 eV apart in the cells. It puts the six levels on each side of the gap 1.19 eV further apart, on average, than r²SCAN does.", "No Tauc gap is given, since the fitted line ends below the cells' lowest transitions.", "The cells' own indices are 1.956, 1.943, 1.939, 1.945, and those cells' mean density is 5.653 g/cm³."]}, "run_times": ["melt and quench on the learned potential PET-MAD-S 1.6 (with VASP's single points, to correct its pressure), 6 runs (97 to 102 atoms): 2,417 to 4,539 s each on 16 vCPUs (AMD EPYC, Intel Xeon).", "r²SCAN+rVV10 relaxation in VASP, 6 runs (97 to 102 atoms): 725 to 2,841 s each on 16 vCPUs (AMD EPYC).", "r²SCAN response to a field in VASP, 4 runs (97 to 102 atoms): 2,376 to 3,998 s each on 16 vCPUs (AMD EPYC).", "r²SCAN+rVV10 force constants in VASP, 4 runs (97 to 102 atoms): 1,511 to 3,268 s each on 16 vCPUs (AMD EPYC).", "r²SCAN+rVV10 elastic constants in VASP, 6 runs (97 to 102 atoms): 1,911 to 3,007 s each on 16 vCPUs (AMD EPYC).", "HSE06 levels in VASP, 4 runs (97 to 102 atoms): 265 to 453 s each on 16 vCPUs (AMD EPYC, Intel Xeon).", "r²SCAN optical spectrum in VASP, 4 runs (97 to 102 atoms): 1,542 to 2,982 s each on 16 vCPUs (AMD EPYC)."]}